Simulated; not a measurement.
{"title": "The residual resistivity of amorphous Ru60Al15C25", "composition, at.%": {"Ru": 60.0, "Al": 15.0, "C": 25.0}, "series": ["The residual resistivity of amorphous Ru–Al–C with Ru:Al about 4:1", "The residual resistivity of amorphous Ru–Al–C with about 25 at.% C"], "method": "The Kubo–Greenwood formula, summed by our own script on the levels and velocities of plane-wave PAW DFT in VASP 6.6.1, in r²SCAN, PBEsol and LDA, all on structures that PBEsol relaxed at 520 eV on 2×2×2 k-points. Each method has one self-consistent run on each cell, on 8 other inequivalent k-points, at 400 eV, with a Gaussian smearing of 0.1 eV and the PBE PAW datasets C, Al and Ru. The runs have no spin, and no moments were tried. A periodic cell conducts perfectly by itself, so each one's conductivity, as a mean over directions, was summed with an added scattering rate η of 0.1 to 0.5 eV (a Lorentzian's half width), and fitted to 1/(ρ + aη) + cη. The result is the cells' mean ρ, and the extrapolation is our own. The atoms are at rest, so it leaves out phonons, as well as grain boundaries, surfaces, spin–orbit coupling and localisation beyond the cell.", "structures found by": "Three glasses of 140 atoms in a cube were quenched on the learned potential PET-MAD-XS, which has no spin, with every mass set to 40 u. Each random packing was held at 4200 K for 4 ps, cooled to 1260 K at a fixed volume, in 20 ps, and then further at zero pressure. The learned potential PET-MAD relaxed its atoms, and PBEsol then relaxed those and its volume. That is a far faster quench than any real one, and a deposited film may be less dense, differently ordered, partly crystalline or of several phases.", "our tests": "We haven't tested the size of the glass's cell, or the speed of its quench.", "lab check": "This method missed its lab check on glasses. r²SCAN (or PBEsol, for one with moments) was off by a factor of 1.5 on average, where our limit for passing is 1.35, against the measured resistivities of 14 amorphous alloys of transition metals with Si, Al or N. It was too low for 12 of them, and sevenfold too low for the richest in Si. It also put two of Ti with Si in the wrong order, among three pairs that differ only in composition. All were of two elements, only one had N, and none had Cu, Ru, Rh, Ir, B, C, O or two transition metals.", "doubts": ["Some of these results are doubtful; see the notes after them."], "results": {"r²SCAN": {"the residual resistivity, in µΩ·cm": 174, "the same from each cell alone, µΩ·cm": [172, 172, 178], "the same from η of 0.2 to 0.6 eV, µΩ·cm": 172, "states at the Fermi level, per eV and atom": 0.65}, "PBEsol": {"the residual resistivity, in µΩ·cm": 167, "the same from each cell alone, µΩ·cm": [166, 165, 170], "the same from η of 0.2 to 0.6 eV, µΩ·cm": 165, "states at the Fermi level, per eV and atom": 0.7}, "LDA": {"the residual resistivity, in µΩ·cm": 166, "the same from each cell alone, µΩ·cm": [165, 163, 168], "the same from η of 0.2 to 0.6 eV, µΩ·cm": 164, "states at the Fermi level, per eV and atom": 0.7}}, "the methods' range, as % of their mean": 5, "each element's rough share of the states at the Fermi level within the atoms' spheres, in r²SCAN, %": {"Ru": 97, "Al": 1, "C": 2}, "the relaxed cells, in PBEsol": {"density, g/cm³": 9.28, "shortest and typical distance from an atom of the first element to the nearest of the second, Å": {"Al–Al": [2.6, 2.84], "Al–C": [2.07, 2.43], "Al–Ru": [2.41, 2.51], "C–C": [1.43, 2.88], "C–Ru": [1.89, 1.98], "Ru–Ru": [2.37, 2.63]}}, "the first cell": {"vectors, Å": [[11.933, 0.0, 0.0], [0.0, 11.933, 0.0], [0.0, 0.0, 11.933]], "atoms, Å": [["C", 8.68, 11.11, 4.17], ["C", 11.15, 10.73, 7.0], ["C", 4.44, 7.26, 9.06], ["C", 2.49, 2.74, 0.21], ["C", 6.98, 9.23, 11.05], ["C", 4.41, 1.05, 1.49], ["C", 10.09, 7.71, 5.98], ["C", 2.91, 1.48, 7.77], ["C", 6.0, 8.36, 4.38], ["C", 4.3, 2.08, 4.86], ["C", 0.13, 10.79, 4.7], ["C", 6.04, 2.74, 11.1], ["C", 4.59, 8.14, 1.89], ["C", 3.37, 10.5, 5.62], ["C", 11.6, 3.7, 9.15], ["C", 7.57, 5.69, 6.99], ["C", 8.61, 8.68, 8.76], ["C", 6.77, 11.72, 10.19], ["C", 1.93, 4.93, 7.85], ["C", 0.16, 11.8, 7.15], ["C", 11.83, 6.4, 10.49], ["C", 10.87, 1.99, 11.27], ["C", 1.93, 7.98, 0.32], ["C", 11.85, 6.75, 2.24], ["C", 4.67, 6.27, 11.64], ["C", 11.28, 10.09, 10.56], ["C", 6.16, 4.92, 9.3], ["C", 11.36, 2.45, 0.8], ["C", 9.45, 11.53, 0.97], ["C", 7.18, 2.03, 3.04], ["C", 7.11, 4.58, 2.28], ["C", 0.44, 5.94, 5.03], ["C", 6.38, 0.71, 6.21], ["C", 3.37, 5.32, 2.98], ["C", 1.91, 8.38, 9.15], ["Al", 8.1, 6.7, 10.11], ["Al", 9.0, 0.03, 8.71], ["Al", 2.83, 4.75, 11.76], ["Al", 9.06, 6.32, 4.01], ["Al", 6.86, 0.37, 1.46], ["Al", 1.32, 3.09, 3.74], ["Al", 4.37, 6.18, 6.1], ["Al", 6.29, 10.44, 4.01], ["Al", 11.71, 0.23, 1.66], ["Al", 2.78, 8.0, 3.54], ["Al", 0.14, 7.42, 8.42], ["Al", 1.01, 10.96, 11.51], ["Al", 8.14, 2.42, 7.44], ["Al", 11.7, 1.19, 8.82], ["Al", 8.83, 4.31, 11.3], ["Al", 6.79, 9.08, 6.61], ["Al", 4.19, 11.52, 8.56], ["Al", 6.41, 4.61, 4.22], ["Al", 6.18, 9.53, 1.26], ["Al", 2.13, 10.75, 2.47], ["Al", 10.71, 4.92, 1.91], ["Ru", 9.25, 9.07, 4.79], ["Ru", 11.02, 6.03, 6.58], ["Ru", 9.37, 1.55, 0.69], ["Ru", 11.01, 4.44, 4.48], ["Ru", 10.95, 2.34, 2.81], ["Ru", 8.73, 4.58, 5.8], ["Ru", 6.1, 4.27, 6.63], ["Ru", 2.48, 2.29, 5.8], ["Ru", 4.96, 6.84, 3.52], ["Ru", 1.32, 5.12, 9.72], ["Ru", 10.56, 5.45, 9.16], ["Ru", 6.21, 6.62, 8.19], ["Ru", 7.47, 8.0, 3.04], ["Ru", 6.86, 6.82, 5.45], ["Ru", 1.38, 2.96, 8.12], ["Ru", 8.04, 10.9, 11.57], ["Ru", 8.0, 4.61, 8.65], ["Ru", 0.04, 1.64, 6.27], ["Ru", 1.02, 3.61, 1.32], ["Ru", 5.25, 10.38, 10.93], ["Ru", 10.15, 6.58, 11.64], ["Ru", 9.91, 8.75, 10.19], ["Ru", 7.12, 9.91, 9.1], ["Ru", 7.59, 1.58, 10.69], ["Ru", 3.85, 4.23, 4.53], ["Ru", 10.7, 3.56, 7.23], ["Ru", 7.15, 2.98, 1.09], ["Ru", 1.78, 7.28, 5.79], ["Ru", 6.59, 0.57, 8.26], ["Ru", 0.19, 10.45, 8.81], ["Ru", 1.71, 9.73, 4.89], ["Ru", 8.37, 5.84, 1.5], ["Ru", 1.35, 5.63, 3.25], ["Ru", 9.77, 2.26, 5.25], ["Ru", 11.36, 7.45, 4.23], ["Ru", 8.8, 0.92, 3.2], ["Ru", 5.65, 3.03, 8.98], ["Ru", 3.67, 4.09, 7.36], ["Ru", 2.37, 9.31, 7.41], ["Ru", 3.11, 2.8, 10.13], ["Ru", 11.67, 8.88, 6.42], ["Ru", 11.39, 3.99, 11.2], ["Ru", 6.02, 6.91, 1.14], ["Ru", 4.78, 1.83, 6.82], ["Ru", 2.73, 6.75, 8.12], ["Ru", 8.62, 10.28, 2.34], ["Ru", 10.14, 7.86, 2.01], ["Ru", 3.39, 9.32, 0.78], ["Ru", 4.49, 2.7, 0.48], ["Ru", 6.18, 4.88, 11.32], ["Ru", 9.39, 9.86, 7.38], ["Ru", 4.82, 9.03, 8.34], ["Ru", 5.06, 1.0, 10.44], ["Ru", 5.8, 7.69, 10.6], ["Ru", 0.97, 1.56, 11.61], ["Ru", 2.13, 0.52, 9.38], ["Ru", 7.13, 2.19, 5.06], ["Ru", 10.38, 11.62, 5.21], ["Ru", 0.59, 8.41, 10.7], ["Ru", 3.33, 6.63, 1.42], ["Ru", 4.16, 5.19, 9.62], ["Ru", 7.81, 11.33, 5.93], ["Ru", 2.16, 11.79, 6.68], ["Ru", 4.65, 11.25, 2.19], ["Ru", 0.75, 6.18, 0.43], ["Ru", 2.5, 1.38, 1.97], ["Ru", 3.28, 0.0, 11.83], ["Ru", 5.16, 2.08, 3.09], ["Ru", 5.11, 11.09, 6.37], ["Ru", 8.67, 3.65, 3.28], ["Ru", 9.76, 2.62, 9.55], ["Ru", 3.07, 7.26, 10.72], ["Ru", 2.83, 9.93, 10.03], ["Ru", 10.5, 0.1, 10.7], ["Ru", 1.37, 4.54, 6.02], ["Ru", 3.56, 0.23, 4.36], ["Ru", 0.84, 8.46, 1.9], ["Ru", 0.89, 0.52, 4.03], ["Ru", 8.22, 8.16, 0.36], ["Ru", 10.66, 10.0, 0.56], ["Ru", 11.14, 10.06, 3.17], ["Ru", 4.37, 8.63, 5.51], ["Ru", 8.84, 7.16, 7.54], ["Ru", 5.12, 4.63, 2.03]]}, "notes_on_the_results": {"doubts": ["Up to 4 of a cell's light atoms ended within 1.6 Å of another, and so are bonded to each other.", "A relaxation stopped early, with forces of up to 0.10 eV/Å and pressures of up to 0.1 GPa."]}, "run_times": ["melting and quenching, on the learned potential PET-MAD-XS, 3 runs (140 atoms): 1,399 to 1,417 s each on 4 vCPUs (Intel Xeon).", "relaxations with the learned potential PET-MAD, and not DFT, 3 runs (140 atoms): 27 to 57 s each on 4 vCPUs (AMD EPYC).", "PBEsol relaxation, in VASP, 8 runs (140 atoms): 1,220 to 2,778 s each on 32 vCPUs (AMD EPYC, Intel Xeon).", "r²SCAN single point with optical matrix elements, in VASP, 3 runs (140 atoms): 936 to 1,166 s each on 32 vCPUs (AMD EPYC, Intel Xeon).", "PBEsol single point with optical matrix elements, in VASP, 3 runs (140 atoms): 555 to 817 s each on 32 vCPUs (AMD EPYC, Intel Xeon).", "LDA single point with optical matrix elements, in VASP, 3 runs (140 atoms): 592 to 1,020 s each on 32 vCPUs (AMD EPYC)."]}